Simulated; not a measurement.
{"formula": "Rb2CdZnCl6", "space_group": "R-3", "property": "relaxed structure and formation energy", "method": {"name": "r²SCAN+rVV10", "program": "dft"}, "notes": ["A learned potential took the relaxation's first steps, and DFT finished it. No distortion of lower symmetry was looked for, except any that an order of spins or orbitals brings, so the crystal may be unstable against one.", "The hull is built from a list of measured and predicted phases of these elements, in the same method. Most of those were relaxed by a learned potential and then loosely by DFT, which in a few left the potential's cell as it was.", "The formation energy is relative to bcc Rb, hcp Cd, hcp Zn and Cl₂ molecules.", "Our list of phases has no other structure of this formula, so none was compared.", "The gap of a halide in r²SCAN+rVV10 is typically 25 to 35% too narrow, by our tests."], "values": {"formation_energy_eV_per_atom": -1.801, "energy_above_hull_meV_per_atom": 24, "cohesive_energy_eV_per_atom": 3.06, "band_gap_eV": 2.58, "gap_is_direct": true, "least_direct_gap_eV": 2.58, "density_g_per_cm3": 3.66, "volume_Å3_per_atom": 25.49, "magnetic_order": "none", "dimensions_of_bonding": 3, "is_polar": false, "nearest_neighbours_Å": {"Zn–Cl": 2.45, "Cd–Cl": 2.6, "Rb–Cl": 3.36}, "neighbours": {"Rb": "12 Cl at 3.36 to 3.78 Å [RbCl₁₂ cuboctahedron]", "Cd": "6 Cl at 2.60 Å [CdCl₆ octahedron]", "Zn": "6 Cl at 2.45 Å [ZnCl₆ octahedron]", "Cl": "1 Zn at 2.45 Å, 1 Cd at 2.60 Å (Zn–Cl–Cd 170°) and 4 Rb at 3.36 to 3.78 Å"}, "lowest_mixture_of_other_formulas": [{"formula": "RbCdCl3", "space_group": "Pnma", "share_of_atoms": 0.5, "formation_energy_eV_per_atom": -1.829, "structure_is_from": "the Materials Project"}, {"formula": "Rb2ZnCl4", "space_group": "Pnma", "share_of_atoms": 0.35, "formation_energy_eV_per_atom": -1.991, "structure_is_from": "the Materials Project"}, {"formula": "ZnCl2", "space_group": "P4_2/nmc", "share_of_atoms": 0.15, "formation_energy_eV_per_atom": -1.424, "structure_is_from": "the Materials Project"}], "energy_above_that_mixture_meV_per_atom": 24}, "structure": {"cell": {"a": 7.138, "c": 17.329}, "sites": [["Rb", "6c", 0, 0, 0.2501], ["Cd", "3a", 0, 0, 0], ["Zn", "3b", 0, 0, 0.5], ["Cl", "18f", 0.0107, 0.4754, 0.2477]], "relaxed_in": "r²SCAN+rVV10", "before_relaxation": {"source": "a calculated one from the Alexandria database", "space_group": "R-3", "cell": {"a": 7.286, "c": 17.612}, "sites": [["Rb", "6c", 0, 0, 0.2503], ["Cd", "3a", 0, 0, 0], ["Zn", "3b", 0, 0, 0.5], ["Cl", "18f", 0.011, 0.4691, 0.2476]]}}, "notes_on_the_results": {"notes": ["Through its 6 Cl, Cd shares corners with 6 Zn. Through its 6 Cl, Zn shares corners with 6 Cd. That count leaves out Rb.", "No moments survive from a start with parallel spins.", "The band gap is direct, at Γ."], "on_the_method": {"known_error": "On compounds with a large volume per atom in our tests, it missed measured formation enthalpies by 0.06 eV per atom and volumes by 1.7% on average. Its competing phases and elements may have used any of our builds. Put on one zero, their energies agreed within 0.13 meV per atom in nine of ten, but about one magnetic run in fifty ended in another state."}}, "run_times": {"relaxation_and_ground_state": ["The learned potential PET-MAD, first guess at the structure, which DFT may not use (10 atoms): 12 s on 4 vCPUs (AMD EPYC).", "r²SCAN+rVV10 single point, 2 runs (10 atoms): 9 s (50 k-points, spin-polarised) and 17 s (162 k-points) on 4 vCPUs (Intel Xeon).", "r²SCAN+rVV10 relaxation (10 atoms, 50 k-points, 5 steps): 18 s on 16 vCPUs (Intel Xeon).", "r²SCAN+rVV10 single point with band energies, 2 runs (10 atoms, 50 k-points): 9 s (bands at 3 k-points) and 19 s (bands at 40 k-points) on 4 vCPUs (Intel Xeon).", "Together these used 9.2 vCPU-minutes."]}}